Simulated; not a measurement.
{"formula": "Cs2Ba3(P2O7)2", "space_group": "P2_12_12_1", "property": "the gap in a hybrid made for molecules, with unscreened exchange at long range", "method": {"name": "a long-range corrected hybrid, starting from the crystal as relaxed in r²SCAN", "program": "dft", "settings": {"hybrid": "LC-wPBE"}, "run_in": "LC-ωPBE", "as_run": ["The DFT code calculated the crystal as relaxed in r²SCAN, with no atom moved, in LC-ωPBE, which has no exact exchange at short range and 100% at long range, on PBE."], "in_general": "CAM-B3LYP (Yanai et al., 2004) and LC-ωPBE (Vydrov and Scuseria, 2006) lack a crystal's screening. Spin–orbit coupling and zero-point motion are left out. Allowing for those, in our tests CAM-B3LYP's gaps were 1 to 3 eV too wide in semiconductors and main-group oxides, and LC-ωPBE's 4 to 5, reaching 5 and 7 with partly filled d shells. CAM-B3LYP was within about 1 eV in alkali halides and alkaline-earth fluorides. The DFT code gives the levels and the moments. Our own scripts find the band edges, taking levels between the k-mesh's points from a like hybrid of shorter range."}, "notes": ["The DFT code calculated the crystal as relaxed in r²SCAN, with no atom moved, in LC-ωPBE, which has no exact exchange at short range and 100% at long range, on PBE."], "structure": {"cell": {"a": 9.017, "b": 9.641, "c": 18.807}, "sites": [["Cs", "4a", 0.0825, 0.1936, 0.127], ["Cs", "4a", 0.2288, 0.6663, 0.8285], ["Ba", "4a", 0.0644, 0.0309, 0.508], ["Ba", "4a", 0.0842, 0.1464, 0.8854], ["Ba", "4a", 0.2501, 0.6671, 0.1631], ["P", "4a", 0.0197, 0.8731, 0.0109], ["P", "4a", 0.1058, 0.9564, 0.714], ["P", "4a", 0.1195, 0.9558, 0.2951], ["P", "4a", 0.2153, 0.5902, 0.4936], ["O", "4a", 0.0034, 0.4832, 0.7254], ["O", "4a", 0.0318, 0.3076, 0.5585], ["O", "4a", 0.0361, 0.4877, 0.2299], ["O", "4a", 0.0463, 0.7649, 0.0681], ["O", "4a", 0.0886, 0.8145, 0.6809], ["O", "4a", 0.1139, 0.0735, 0.6598], ["O", "4a", 0.1162, 0.7156, 0.5045], ["O", "4a", 0.1173, 0.4655, 0.458], ["O", "4a", 0.1475, 0.9936, 0.3728], ["O", "4a", 0.1451, 0.9767, 0.0012], ["O", "4a", 0.1661, 0.3898, 0.9369], ["O", "4a", 0.1761, 0.8095, 0.2803], ["O", "4a", 0.2202, 0.4657, 0.0626], ["O", "4a", 0.2284, 0.0584, 0.2499]], "relaxed_in": "r²SCAN", "starting_structure": "a measured one from the Crystallography Open Database"}, "values": {"band_gap_by_LC-ωPBE_in_eV": 12.14}, "notes_on_the_results": {"notes": ["Band gap (LC-ωPBE): 12.14 eV, direct, at Γ. The valence bands are as high at the zone-boundary point k = (0, 0, 0.5), to within 0.01 eV. r²SCAN's own gap is 5.53 eV, and direct. Here k is in the reciprocal axes of the conventional cell."]}, "run_times": {"this_calculation": ["LC-ωPBE single point (92 atoms, 4 k-points): 15 min on 32 vCPUs (Intel Xeon).", "The DFT code, double-range-separated hybrid single point with band energies (92 atoms, 4 k-points, bands at 1 k-point): 94 min on 32 vCPUs (Intel Xeon).", "Together these used 58 vCPU-hours."]}}